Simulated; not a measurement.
{"formula": "Ta6Cu8Be15", "space_group": "Fm-3m", "property": "electric field gradients and quadrupole couplings", "method": {"name": "r²SCAN", "program": "dft", "known_error": "In our tests on 74 crystals, 83 quadrupole couplings of various elements lay typically 10% from the measured ones, and within 25% four times in five, though small ones can be far off."}, "notes": ["Spin–orbit coupling is left out, which can move the gradients at and beside Ta. In our tests it moved some heavy elements' by next to nothing, and Bi's in Bi₂Se₃ by over half."], "caution": "Some of these results are doubtful; see the notes after them.", "structure": {"cell": {"a": 10.759}, "sites": [["Ta", "24e", 0.3071, 0, 0], ["Cu", "32f", 0.1227, 0.1227, 0.1227], ["Be", "4a", 0, 0, 0], ["Be", "24d", 0, 0.25, 0.25], ["Be", "32f", 0.3271, 0.3271, 0.3271]], "relaxed_in": "r²SCAN", "starting_structure": "a calculated one from the Materials Project"}, "values": {"sites": null}, "ground_state": {"method": "r²SCAN", "program": "dft", "energy_above_hull_meV_per_atom": 0, "magnetic_order": "none"}, "notes_on_the_results": {"notes": ["The gradients are for atoms at rest. Vzz is the tensor's principal value of largest size, in 10²¹ V/m², and η its asymmetry. C_Q is the size of eQVzz/h, for ⁶³Cu, which has spin 3/2 and Q = −220 mb (Stone, IAEA, INDC(NDS)-0833, 2021). A site's number counts its element's sites in the structure's order. None is given as a value, since a gradient at Cu didn't settle.", "The gradient at Cu didn't settle, since its Vzz of about +0.27 changes by 0.08 on a coarser mesh of k-points.", "Vzz at other sites: Ta +5.71, Be1 0 by symmetry, Be2 −0.22, Be3 +0.02.", "At another element's site that isn't called unsure, a coarser mesh of k-points may change the gradient by up to a quarter, or by 0.04 × 10²¹ V/m² where it is small.", "The remaining notes are on the crystal's structure and ground state.", "The ground state's bands, in r²SCAN, touch or overlap only slightly, and that functional can close a real gap."]}, "run_times": {"this_property": ["r²SCAN single point with electric field gradients (29 atoms, 7×7×7 k-mesh): 9 s on 16 vCPUs (AMD EPYC).", "r²SCAN single point with electric field gradients (29 atoms, 6×6×6 k-mesh): 16 s on 4 vCPUs (AMD EPYC).", "Together these used 3.5 vCPU-minutes."]}}